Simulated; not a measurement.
{"formula": "Nb6Mo5Al", "space_group": "Immm", "property": "Bader charges", "method": {"name": "r²SCAN, with Bader's analysis of the density", "program": "our DFT code", "known_error": "In our tests on over 100 crystals, our DFT code's and VASP's mean charges of an element differed by 0.01 e in the median, and by about 0.3 e at most, in perchlorates, where our DFT code's match a calculation with all the electrons."}, "notes": ["Sites are numbered by element in the order of the structure's list, and are given only where an element's atoms differ by 0.05 e or more.", "A Bader charge is not an oxidation state: in a salt it's usually smaller, and in an alloy it also counts how the atoms share the space.", "Our own script averages the atoms' charges, and gives any maximum of the density on a bond between two like atoms of a non-metal or metalloid to those atoms.", "Electrons between the atoms, as in an electride, count as an atom's unless the density has a maximum there."], "structure": {"cell": {"a": 4.533, "b": 6.477, "c": 13.673}, "sites": [["Nb", "4g", 0, 0.2406, 0], ["Nb", "8l", 0, 0.2534, 0.3313], ["Mo", "2b", 0, 0.5, 0.5], ["Mo", "4i", 0, 0, 0.1687], ["Mo", "4j", 0.5, 0, 0.3402], ["Al", "2c", 0.5, 0.5, 0]], "relaxed_in": "r²SCAN", "starting_structure": "a calculated one from the Alexandria database"}, "values": {"mean_charges_e": {"Nb": 0.54, "Mo": -0.64, "Al": -0.02}, "charges_of_unlike_sites_e": {"Nb1": 0.5, "Nb2": 0.56, "Mo1": -0.71, "Mo2": -0.56, "Mo3": -0.69}, "mean_basin_volumes_Å3": {"Nb": 15.5, "Mo": 18.6, "Al": 14.5}}, "ground_state": {"method": "r²SCAN", "program": "our DFT code", "energy_above_hull_meV_per_atom": 24, "magnetic_order": "none"}, "run_times": {"this_property": ["Our DFT code, r²SCAN single point with Bader charges (12 atoms, 480 k-points): 17 s on 16 vCPUs (AMD EPYC)."]}}